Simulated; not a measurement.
{"formula": "Rb2K3LiI6", "space_group": "C2/m", "property": "orbital make-up of the electronic states", "method": {"name": "r²SCAN+rVV10, with Löwdin's projections of the states", "program": "our DFT code", "known_error": "In our tests on 61 crystals, our DFT code and VASP agreed within 0.05 eV on a centre and 1 point on a share nine times in ten, but another choice of orbitals often changes a share by 10 to 60% of itself, and typically moves a centre by 0.1 eV, or by 0.3 for an early metal's d and 0.7 for a metal's p."}, "notes": ["Our DFT code projects the states on free atoms' orbitals, made orthogonal by Löwdin's method, and our own script averages over energy, so counts and shares are approximate.", "A shell's centre is the mean energy of the middle 80% of its filled states, over all its element's atoms, and its marks are the means around their 10% and 90% points. Its count includes its share of the bonds, so a formally empty shell has one too.", "Energies are from the valence-band top, and states are counted down to −17 eV. A shell may have gaps between its marks, so its centre is a mean and needn't be a level. Weight in a distant band can pull a mark far out, and the centre too.", "The shares of the highest filled and the lowest empty state are means over any states that are degenerate with them. Those within 0.3 eV can differ, since a flatter band nearby can outweigh that state.", "These states are calculated without spin–orbit coupling, which would split I 5p and Rb 4p.", "The remaining notes are on the crystal's structure and ground state.", "The gap of a halide in r²SCAN+rVV10 is typically 25 to 35% too narrow, by our tests.", "With spin–orbit coupling a gap in r²SCAN+rVV10 is usually too narrow, so it needn't be nearer the real one than the gap without."], "caution": "Some of these results are doubtful; see the notes after them.", "structure": {"cell": {"a": 8.588, "b": 14.834, "c": 8.453, "beta": 109.81}, "sites": [["Rb", "4g", 0, 0.1648, 0], ["K", "2c", 0, 0, 0.5], ["K", "4h", 0, 0.3257, 0.5], ["Li", "2b", 0, 0.5, 0], ["I", "4i", 0.284, 0, 0.2408], ["I", "8j", 0.2337, 0.347, 0.2437]], "relaxed_in": "r²SCAN+rVV10", "starting_structure": "a calculated one from the Alexandria database"}, "values": {"filled_shells": {"Rb 4p": {"electrons_per_atom": 6.0, "centre_eV": -9.4, "lower_mark_eV": -9.6, "upper_mark_eV": -9.3}, "K 3p": {"electrons_per_atom": 6.0, "centre_eV": -12.43, "lower_mark_eV": -12.5, "upper_mark_eV": -12.4}, "I 5p": {"electrons_per_atom": 5.7, "centre_eV": -0.66, "lower_mark_eV": -1.3, "upper_mark_eV": -0.2}}, "shares_within_0.3_eV_of_the_valence_band_top_percent": {"I 5p": 98, "the rest": 2}, "shares_within_0.3_eV_of_the_conduction_band_bottom_percent": {"I 5p": 3, "the rest": 97}, "shares_of_the_highest_filled_state_percent": {"I 5p": 99, "the rest": 1}, "shares_of_the_lowest_empty_state_percent": {"the rest": 100}}, "ground_state": {"method": "r²SCAN+rVV10", "program": "our DFT code", "energy_above_hull_meV_per_atom": 42, "magnetic_order": "none"}, "notes_on_the_results": {"notes": ["The highest energy at which Rb 4p holds most of the states is −9.29 eV, and the next band begins 7.65 eV above that. The highest energy at which K 3p holds most of the states is −12.34 eV, and the next band begins 1.35 eV above that.", "The rest of the states lies in shells that aren't named, such as most elements' outer s, or in no orbital, as between the atoms. At the conduction-band bottom it is so large that the named shells are a poor description. Most metals' empty p shells aren't projected on, so their neighbours' counts and shares take in part of that weight."]}, "run_times": {"this_property": ["Our DFT code, r²SCAN+rVV10 single point with density of states (12 atoms, 4×4×4 k-mesh, 448-point k-mesh for the density of states): 71 s on 16 vCPUs (Intel Xeon)."]}}